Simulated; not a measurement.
{"formula": "C6H2N2S2", "space_group": "P-1", "property": "spin–orbit splittings at the band edges", "method": {"name": "r²SCAN with spin–orbit coupling", "program": "dft", "known_error": "In our tests on 11 semiconductors with no atom heavier than tellurium, r²SCAN's split-off energies were typically 5% under the measured ones (in Carrier and Wei, arXiv:cond-mat/0403409), while its gaps are usually too narrow, and its spin splittings have had only one test against measurement (Sakano et al., arXiv:1205.3005)."}, "notes": ["The bands, and so the gap, were made self-consistent with spin–orbit coupling, with no atom moved.", "The crystal has an inversion, which with time reversal keeps every level twofold, so no band's spins are split.", "Coordinates of k are in the reciprocal axes of the conventional cell.", "The remaining notes are on the crystal's structure and ground state.", "In a crystal of molecules, the gap in r²SCAN+rVV10 was typically 35 to 45% narrower than by G₀W₀ in our tests."], "structure": {"cell": {"a": 5.559, "b": 8.027, "c": 8.646, "alpha": 109.85, "beta": 104.28, "gamma": 107.03}, "sites": [["C", "2i", -0.0036, -0.0039, 0.2516], ["C", "2i", 0.0441, 0.2619, 0.1686], ["C", "2i", 0.1593, 0.1722, 0.2608], ["C", "2i", 0.1816, 0.3115, 0.7082], ["C", "2i", 0.4033, 0.3065, 0.8085], ["C", "2i", 0.441, 0.2622, 0.3621], ["H", "2i", 0.1761, 0.4211, 0.663], ["H", "2i", 0.3877, 0.5893, 0.1406], ["N", "2i", 0.0549, 0.6697, 0.9129], ["N", "2i", 0.3267, 0.6664, 0.5525], ["S", "2i", 0.1277, 0.8748, 0.3535], ["S", "2i", 0.3503, 0.114, 0.8625]], "relaxed_in": "r²SCAN+rVV10", "starting_structure": "a measured one from the Crystallography Open Database"}, "values": {"r²SCAN_gap_without_the_coupling_eV": 2.28, "r²SCAN_gap_with_the_coupling_eV": 2.28, "valence_top_at": "zone-boundary point k = (0.5, −0.5, 0)", "conduction_bottom_at": "near k = (−0.54, 0.44, 0.4)", "valence_spin_splitting_meV": 0, "valence_spin_splitting_coefficient_α_eV_Å": 0, "conduction_spin_splitting_meV": 0, "conduction_spin_splitting_coefficient_α_eV_Å": 0}, "ground_state": {"method": "r²SCAN+rVV10", "program": "dft", "energy_above_hull_meV_per_atom": 402, "magnetic_order": "none"}, "notes_on_the_results": {"notes": ["Without the coupling, neither edge is a threefold level that lies clear of the other bands, so no split-off energy is given.", "The remaining notes are on the crystal's structure and ground state.", "Its volume ends 6% smaller than in the measured structure from which it began. The calculation leaves out thermal and zero-point expansion."]}, "run_times": {"this_property": ["r²SCAN single point (24 atoms, 36 k-points): 12 s on 4 vCPUs (Intel Xeon).", "r²SCAN single point (24 atoms, 140 k-points): 10 s on 16 vCPUs (AMD EPYC).", "r²SCAN single point with band energies, 3 runs (24 atoms, 36 k-points): from 5 s (bands at 47 k-points) to 7 s (bands at 151 k-points) on 16 vCPUs, summing to 17 s.", "r²SCAN+SOC single point with band energies (24 atoms, 36 k-points, with a search for the band edges over many further k-points): 11 s on 16 vCPUs (AMD EPYC).", "Together these used 11 vCPU-minutes."]}}